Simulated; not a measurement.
{"formula": "BaGdCuSe3", "space_group": "Cmcm", "property": "Bader charges", "method": {"name": "r²SCAN+rVV10, with Bader's analysis of the density", "program": "our DFT code", "known_error": "In our tests on over 100 crystals, our DFT code's and VASP's mean charges of an element differed by 0.01 e in the median, and by about 0.3 e at most, in perchlorates, where our DFT code's match a calculation with all the electrons."}, "notes": ["A Bader charge is not an oxidation state: in a salt it's usually smaller, and in an alloy it also counts how the atoms share the space.", "Our own script averages the atoms' charges, and gives any maximum of the density on a bond between two like atoms of a non-metal or metalloid to those atoms.", "The remaining notes are on the crystal's structure and ground state.", "The gap in r²SCAN+rVV10 is typically 20 to 30% too narrow, by our tests.", "r²SCAN+rVV10 can choose the wrong magnetic order, or give one to a crystal that really has none."], "structure": {"cell": {"a": 4.17, "b": 13.912, "c": 10.673}, "sites": [["Ba", "4c", 0, 0.2541, 0.25], ["Gd", "4a", 0, 0, 0], ["Cu", "4c", 0, 0.5328, 0.25], ["Se", "4c", 0, 0.9319, 0.25], ["Se", "8f", 0, 0.3641, 0.5638]], "relaxed_in": "r²SCAN+rVV10", "starting_structure": "a measured one from the Crystallography Open Database"}, "values": {"mean_charges_e": {"Ba": 1.45, "Gd": 1.83, "Cu": 0.3, "Se": -1.19}, "mean_basin_volumes_Å3": {"Ba": 26.6, "Gd": 16.9, "Cu": 14.7, "Se": 32.2}}, "ground_state": {"method": "r²SCAN+rVV10", "program": "our DFT code", "energy_above_hull_meV_per_atom": 0, "magnetic_order": "antiferromagnetic"}, "run_times": {"this_property": ["Our DFT code, r²SCAN+rVV10 single point with Bader charges (24 atoms, 72 k-points, spin-polarised): 99 s on 16 vCPUs (AMD EPYC)."]}}